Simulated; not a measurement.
{"what": "The passage of one H₂ molecule from the gas through monolayer 1H-MoSe₂ with O in place of one Se of the upper face.", "series": ["Gases through monolayer 1H-MoSe₂ with O in place of one Se of the upper face (the gas changes)", "H₂ through openings in monolayer 1H-MoSe₂ (the opening changes)", "H₂ through sheets with O in place of one chalcogen of the upper face (the sheet changes)"], "method": "Plane-wave PAW DFT in VASP 6.6.1, with Gaussian smearing of 0.01 eV, and a correction of the energy for the cell's dipole. Structures, and every value that names no other method, are from r²SCAN+rVV10 on Γ alone, at its own lattice constant. Structures, paths and vibrations are on quicker settings (450 eV, coarser grids and softer datasets), and the values under energies are single points at 500 eV. At each minimum and top the next lower total moment was tried too. So was the next higher, if the free guest and the empty sheet have that much, if moments were opposed, or if the gap for turning a spin was under 1.2 eV. Where a low-lying state had two or more unpaired electrons on separate atoms, one start with those opposed was tried as well. The values of HSE06+D3(BJ), rev-vdW-DF2, RPBE+D3(0) are single points at those structures, from r²SCAN+rVV10's lowest spin state and any of another total within 0.4 eV, and not their own minima or saddles. D3 is added by the library dftd3, with no three-body term. Each value under energies includes the change that r²SCAN+rVV10 gave on a shifted 2×2 k-mesh. The periodic cell is neutral, with one guest, and the sheet free-standing, with no substrate or field. Spin is collinear, with no spin–orbit coupling. Energies are static, with no zero-point or thermal terms, except where they say so.", "search": "The learned potential PET-MAD-S 1.6 proposed the structures. It relaxed the gas from 36 random places and turns within the sheet, each at a fixed height and within 2.1 Å of the defect's middle, and from ten above it. From 4 of the lowest of those in which the gas and the sheet stayed whole, it pulled the gas out to both sides, which gave no whole way through. For its well, r²SCAN+rVV10 also relaxed the gas from just over that middle, in two turns. Minima were relaxed in r²SCAN+rVV10 with every atom free and the cell fixed. No way was tried on which the gas comes out in pieces or changes atoms with the sheet, and reactions weren't searched for, so a lower route or minimum may exist.", "lab_check": "This kind missed four of its five marks against measurements, in r²SCAN+rVV10, one of them only for want of two rates. The barriers out of bilayer silica's cage for Ar, Kr and Xe are 1% under, 11% over and 22% over those that we infer from release temperatures on Ru (Zhong et al., Adv. Funct. Mater. 29, 1806583), so their rise from Ar to Xe is 57% too steep. Ten wells on graphene are 19% deeper in all than values scaled from graphite's, and neon's twice as deep. Three wells' heights are within 4%. Of twelve measured limits on rates through perfect sheets, ten are met, and for two we have no rate. We found no measured barrier for a known vacancy, boundary or hole, so those are unchecked.", "known_errors": "The search can miss a lower path or minimum. Eight random cases were searched again, harder and from another seed: seven gave the same within 2 meV, and one a top 16% higher. In cells 1.8 times as large, three cases on graphene and h-BN had tops and wells within 7%. The other functionals are at the main one's lattice constant, so part of their spread is strain. In graphene and h-BN, RPBE gains about 0.8 eV for each Å by which the sheet's bonds lengthen in all, which can be most of a low barrier, and rev-vdW-DF2 a third of that. On the chalcogenides that turns the relaxations' noise into up to 0.01 eV, or all of helium's well. ", "definitions": "Energies count from the free, relaxed gas and the empty sheet, unless they say otherwise. The path runs from above the sheet to below it. A height is that of the gas's centre of mass over the sheet's middle plane, as that lies about the opening. A well is a minimum in which the gas is whole, and none of its atoms lies within 1.2 times their covalent radii's sum of one of the sheet's. A minimum that fails that test counts as bonded, but for a noble gas's. The energy that is simply called the well's is that of the lowest before the path's first hump, or where the faces are alike, of any deeper one after its last, whose mirror image would come first. One within the opening is any between the first and last humps, and can lie outside the sheet. The contacts are the shortest, and the tightest for the atoms' covalent radii, and needn't be whole shells. An element's widening is the mean move, away from the gas and within the sheet's plane, of its atom that is nearest to the gas and any up to 0.3 Å further. A tilt is the angle of the molecule's axis from the upward normal.", "empty_sheet": {"cell": "Mo27Se53O1", "lattice_constant_A": 3.308, "faces_are_alike": false, "widest_straight_channel_radius_to_the_nuclei_A": 1.84, "cell_moment_muB": 0, "gap_between_the_cells_levels_at_Γ_eV": {"r²SCAN+rVV10": 1.53, "HSE06+D3(BJ)": 1.89}, "about": "It was relaxed from the lowest form that an earlier search, in our DFT code, had found from starts near the plain cut. One whose atoms have hopped to other sites could be lower.", "largest_move_as_the_opening_relaxed_A": 0.25}, "free_gas": {"bonds_A": ["H–H 0.742"], "moment_muB": 0}, "outcome": "There is no barrier to give, as the learned potential found no way on which the gas came through whole and left the sheet's atoms in their places. DFT didn't test that.", "energies": {"well_over_the_free_gas_eV": {"r²SCAN+rVV10": -0.087, "HSE06+D3(BJ)": -0.125, "rev-vdW-DF2": -0.099, "RPBE+D3(0)": -0.112}}, "agreement": {"well_over_the_free_gas": "The 4 functionals span 0.038 eV (44% of r²SCAN+rVV10's value), and agree on the sign."}, "well": {"height_A": 3.86, "from_the_axis_A": 0.1, "tilt_degrees": 8, "own_bonds_A": ["H–H 0.746"], "closest_contacts_A": ["H to O 2.40"], "bader_charge_e": 0.0, "largest_move_of_a_sheet_atom_A": 0.01, "cell_moment_muB": 0, "gap_between_the_cells_levels_at_Γ_eV": {"r²SCAN+rVV10": 1.53, "HSE06+D3(BJ)": 1.89}}, "structures": {"about": "Cartesian positions in Å, from r²SCAN+rVV10, of the guest and then of 24 of the sheet's atoms about its way.", "cell": [[14.884, 8.593, 0.0], [-14.884, 8.593, 0.0], [0.0, 0.0, 17.0]], "empty": ["Mo 3.29 -1.90 -0.03", "Mo 1.55 0.90 -0.10", "Se 3.21 0.01 1.62", "Se 3.30 0.01 -1.69", "Mo 4.94 0.96 0.00", "Mo -1.55 0.90 -0.10", "O 0.00 0.00 0.94", "Se 0.00 0.00 -1.90", "Se -1.61 2.77 1.62", "Se -1.66 2.85 -1.69", "Mo 0.00 3.79 -0.03", "Se 1.61 2.77 1.62", "Se 1.66 2.85 -1.69", "Mo 3.30 3.79 0.00", "Mo -1.64 -4.75 0.00", "Mo -3.29 -1.90 -0.03", "Se -1.59 -2.78 1.62", "Se -1.64 -2.87 -1.69", "Mo 1.64 -4.75 0.00", "Mo 0.00 -1.79 -0.10", "Se 1.59 -2.78 1.62", "Se 1.64 -2.87 -1.69", "Se -3.21 0.01 1.62", "Se -3.30 0.01 -1.69"], "well": ["H 0.05 0.01 3.33", "H 0.14 -0.03 4.07", "Mo 3.29 -1.90 -0.03", "Mo 1.55 0.90 -0.10", "Se 3.21 0.01 1.62", "Se 3.30 0.01 -1.69", "Mo 4.94 0.96 0.00", "Mo -1.55 0.90 -0.10", "O 0.00 0.00 0.94", "Se 0.00 0.00 -1.90", "Se -1.61 2.77 1.62", "Se -1.66 2.86 -1.69", "Mo 0.00 3.79 -0.03", "Se 1.61 2.77 1.62", "Se 1.66 2.86 -1.69", "Mo 3.30 3.79 0.00", "Mo -1.64 -4.75 0.00", "Mo -3.29 -1.90 -0.03", "Se -1.59 -2.78 1.62", "Se -1.64 -2.87 -1.69", "Mo 1.64 -4.75 0.00", "Mo 0.00 -1.79 -0.10", "Se 1.59 -2.78 1.62", "Se 1.64 -2.87 -1.69", "Se -3.21 0.01 1.62", "Se -3.30 0.01 -1.69"]}, "run_times": ["r²SCAN+rVV10 relaxations of the perfect sheet's unit in VASP, at eight lattice constants (3 atoms): 997 s on 32 vCPUs (AMD EPYC).", "r²SCAN+rVV10 relaxation in VASP, with any trials of other spin states, 5 runs (81 to 83 atoms): 749 to 6,143 s each on 32 vCPUs (AMD EPYC, Intel Xeon).", "r²SCAN+rVV10 relaxation in VASP, with any trials of other spin states (2 atoms): 126 s on 8 vCPUs (AMD EPYC).", "a search for resting places and paths, by the learned potential PET-MAD-S 1.6 (83 atoms): 572 s on 8 vCPUs (AMD EPYC).", "single points in VASP, with any trials of other spin states, by r²SCAN+rVV10, rev-vdW-DF2, RPBE+D3(0), 2 runs (81 to 83 atoms): 3,492 to 10,308 s each on 16 vCPUs (AMD EPYC).", "single points in VASP, with any trials of other spin states, by r²SCAN+rVV10, HSE06+D3(BJ), 2 runs (81 to 83 atoms): 3,014 to 6,251 s each on 32 vCPUs (AMD EPYC).", "the guest's vibrations by finite differences, in r²SCAN+rVV10, in VASP (2 atoms): 444 s on 8 vCPUs (Intel Xeon).", "single points in VASP, with any trials of other spin states, by r²SCAN+rVV10, rev-vdW-DF2, RPBE+D3(0) (2 atoms): 346 s on 8 vCPUs (AMD EPYC).", "single points in VASP, with any trials of other spin states, by r²SCAN+rVV10, HSE06+D3(BJ) (2 atoms): 256 s on 8 vCPUs (AMD EPYC).", "single points in VASP, with any trials of other spin states, by r²SCAN+rVV10 (2 atoms): 59 s on 8 vCPUs (Intel Xeon)."]}